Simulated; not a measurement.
{"formula": "C10H4N2S6", "space_group": "P-1", "property": "spin–orbit splittings at the band edges", "method": {"name": "r²SCAN with spin–orbit coupling", "program": "dft", "known_error": "In our tests on 11 semiconductors with no atom heavier than tellurium, r²SCAN's split-off energies were typically 5% under the measured ones (in Carrier and Wei, arXiv:cond-mat/0403409), while its gaps are usually too narrow, and its spin splittings have had only one test against measurement (Sakano et al., arXiv:1205.3005)."}, "notes": ["The bands, and so the gap, were made self-consistent with spin–orbit coupling, with no atom moved.", "The crystal has an inversion, which with time reversal keeps every level twofold, so no band's spins are split.", "Coordinates of k are in the reciprocal axes of the conventional cell."], "caution": "The crystal's structure or ground state is in some doubt; see the notes after the results.", "values": {"r²SCAN_gap_without_the_coupling_eV": 0.46, "r²SCAN_gap_with_the_coupling_eV": 0.46, "valence_top_at": "near k = (0.46, 0.5, 0.46)", "conduction_bottom_at": "near k = (−0.46, 0.17, 0.42)", "valence_spin_splitting_meV": 0, "valence_spin_splitting_coefficient_α_eV_Å": 0, "conduction_spin_splitting_meV": 0, "conduction_spin_splitting_coefficient_α_eV_Å": 0}, "structure": {"cell": {"a": 6.77, "b": 7.315, "c": 13.372, "alpha": 76.23, "beta": 88.29, "gamma": 71.07}, "sites": [["C", "2i", 0.0071, 0.4521, 0.3093], ["C", "2i", 0.0255, 0.5507, 0.207], ["C", "2i", 0.0442, 0.2646, 0.9842], ["C", "2i", 0.1277, 0.1667, 0.0804], ["C", "2i", 0.1791, 0.9672, 0.272], ["C", "2i", 0.2133, 0.5662, 0.1732], ["C", "2i", 0.3192, 0.848, 0.472], ["C", "2i", 0.3698, 0.9782, 0.2451], ["C", "2i", 0.3976, 0.4909, 0.2361], ["C", "2i", 0.467, 0.2564, 0.5626], ["H", "2i", 0.293, 0.7674, 0.5482], ["H", "2i", 0.3005, 1.0004, 0.4748], ["H", "2i", 0.3433, 0.2774, 0.5059], ["H", "2i", 0.4558, 0.4015, 0.5745], ["N", "2i", 0.0045, 0.3663, 0.3939], ["N", "2i", 0.4468, 0.5691, 0.7145], ["S", "2i", 0.0269, 0.9102, 0.822], ["S", "2i", 0.1072, 0.8536, 0.3908], ["S", "2i", 0.1862, 0.3495, 0.8817], ["S", "2i", 0.2246, 0.6809, 0.0445], ["S", "2i", 0.3905, 0.1081, 0.1184], ["S", "2i", 0.3966, 0.1122, 0.6798]], "relaxed_in": "r²SCAN+rVV10", "starting_structure": "a measured one from the Crystallography Open Database"}, "ground_state": {"method": "r²SCAN+rVV10", "program": "dft", "energy_above_hull_meV_per_atom": 381, "magnetic_order": "none"}, "notes_on_the_results": {"notes": ["Without the coupling, neither edge is a threefold level that lies clear of the other bands, so no split-off energy is given.", "The remaining notes are on the crystal's structure and ground state.", "Its volume ends 6% smaller than in the measured structure from which it began. The calculation leaves out thermal and zero-point expansion.", "In r²SCAN+rVV10, a gap as narrow as this crystal's is often half the real one, or less."]}, "run_times": {"this_property": ["r²SCAN single point, 2 runs (44 atoms): 6 s (18 k-points) and 17 s (80 k-points) on 16 vCPUs (AMD EPYC).", "r²SCAN single point with band energies, 2 runs (44 atoms, 50 k-points): 27 s (bands at 135 k-points) and 29 s (bands at 75 k-points) on 16 vCPUs (AMD EPYC).", "r²SCAN+SOC single point with band energies (44 atoms, 30 k-points, with a search for the band edges over many further k-points): 37 s on 16 vCPUs (AMD EPYC).", "Together these used 31 vCPU-minutes."]}}